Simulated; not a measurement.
{"reaction": "WOF4 → WF4 + O", "what": "Loss of O from tetrafluorooxotungsten as an atom, in the gas", "about": "Each species is calculated as one uncharged molecule in vacuum, in its lowest form found, whatever its form in a real solid, liquid or vapour. Molecules are chosen to fill series, and some have never been made.", "series": ["Loss of O from W(O)Z4 as an atom, in the gas"], "method": {"program": "The DFT code, in Gaussian basis sets, with all electrons and scalar relativity (X2C).", "structures": "Shapes, conformers and spins were searched with the learned potential OrbMol-v2. The lowest few of each spin were then relaxed in PBE0-D3(BJ), which also gave the harmonic vibrations. That used x2c-TZVPPall on C and H, and the energies' basis on other atoms.", "energies": "Single points on those structures, each with a search for lower electronic states, in x2c-TZVPPall (quadruple zeta from K on) with added diffuse functions, and with no counterpoise correction. Open shells are unrestricted, and so is a singlet where that lowers it. Each species has the spin that is lowest in ωB97M-V, which is the main method. ωB97M(2) is a double hybrid. Its second-order term can fail badly for a partly filled d shell, above all in the first row.", "CCSD(T)": "On restricted Hartree–Fock orbitals, in x2c-TZVPPall, plus MP2's change on going to x2c-QZVPPall with added diffuse functions. Hf to Hg instead have cc-pwCVTZ-PP and cc-pwCVQZ-PP, with core potentials. The valence is correlated, with any shells just under it, and the rest is frozen. It isn't extrapolated to a complete basis.", "thermal_terms": "An ideal gas at 1 bar, of rigid rotors with PBE0-D3(BJ)'s unscaled harmonic vibrations. The entropy of modes under about 100 cm⁻¹ is damped by Grimme's formula. Only one conformer counts, so entropies and free energies of floppy molecules are rough. All the methods share these terms, and the spin–orbit shift.", "charges_and_bond_orders": "Intrinsic charges and spin populations come from the DFT code's own form of intrinsic atomic orbitals, and bond orders are Wiberg–Mayer indices in similar orbitals.", "spin_orbit_coupling": "Its shift is that of self-consistent two-component PBE0, in a triple-zeta basis with spin–orbit core potentials on heavy atoms. A light degenerate radical has its first-order lowering instead, and a free F, Cl or Br atom has its hydride's shift plus that lowering (an atom's from the DFT code's built-in PBE atom)."}, "check_against_measurements": "This reaction counts as unchecked, as the check had too few cases like it. On 30 measured transition metals' bond enthalpies (nearly all to F, Cl or methyl, and none of them to Zr or Hf), ωB97M-V is off by a mean of 18 kJ/mol (4.8%), and passes the marks that were set beforehand.", "check_of_the_search": "Of 139 random reactions that were searched again, with 2.5 times the effort and other random starts, 0 of 263 species and 2 of 32 saddles came out over 4 kJ/mol lower. The largest fall in a barrier was 41 kJ/mol (13%). The reaction enthalpies moved by a mean of 0.1 kJ/mol (0.04%). That leaves out 1 whose repeat hadn't ended.", "products_less_reactants": {"enthalpy_at_298_K_kJ_per_mol": {"ωB97M-V": 666.0, "PBE0-D3(BJ)": 687.9, "r²SCAN-D4": 727.0, "ωB97M(2)": 695.9, "CCSD(T)": 689.8}, "agreement": "The 5 values agree on its sign. They span 61 kJ/mol, or 9% of ωB97M-V's.", "its_parts_kJ_per_mol": {"ωB97M-V electronic energy": 680.8, "spin–orbit shift": -9.0, "PBE0-D3(BJ) zero-point energy": -10.9, "heating to 298 K": 5.1}, "PBE0-D3(BJ)_entropy_at_298_K_J_per_mol_K": 152, "ωB97M-V_Gibbs_energy_at_1_bar_kJ_per_mol": {"298 K": 621, "500 K": 590, "700 K": 559}, "D3(BJ)_dispersion's_part_of_PBE0's_value_kJ_per_mol": 3.1}, "the_broken_bond_in_PBE0-D3(BJ)": {"ligand": "O", "distances_Å": {"W–O": 1.666}, "bond_order": 1.96, "relaxed_force_constant_N_per_m": 1038, "ligand's_intrinsic_charge_e": -0.49, "ligand's_Bader_charge_e": -0.8, "electronic_energy_to_part_the_unrelaxed_fragments_kJ_per_mol": 759, "their_relaxation_afterwards_kJ_per_mol": {"the rest": -57, "the ligand": 0}}, "ceilings_on_the_rate": {"method": "A rough ceiling, as no path was searched: the equilibrium constant, times the rate at which the two products would rejoin if every collision of hard spheres 5 Å across did so, and at most kT/h. A barrier to rejoining, a change of spin or the need to line up makes the real rate lower, perhaps by powers of ten. It's the forward rate alone, in the high-pressure limit, so a small molecule at a reactor's pressure can be far slower, and a surface far faster. The rates aren't checked against measurements, and an error of 10 kJ/mol changes one 8-fold at 300 °C. The methods share their entropies, whose error can be tenfold too, and isn't in the spread.", "200 °C": {"log10_of_the_rate_per_s": {"ωB97M-V": -55.6, "PBE0-D3(BJ)": -58.0, "r²SCAN-D4": -62.3, "ωB97M(2)": -58.9, "CCSD(T)": -58.2}, "spread_across_methods_in_powers_of_ten": 6.7, "in_ωB97M-V": {"set_by": "the products' parting", "ΔH_kJ_per_mol": 667, "log10_of_the_prefactor_of_exp(−ΔH/RT)_per_s": 18.0}}, "300 °C": {"log10_of_the_rate_per_s": {"ωB97M-V": -42.8, "PBE0-D3(BJ)": -44.8, "r²SCAN-D4": -48.3, "ωB97M(2)": -45.5, "CCSD(T)": -44.9}, "spread_across_methods_in_powers_of_ten": 5.6, "in_ωB97M-V": {"set_by": "the products' parting", "ΔH_kJ_per_mol": 667, "log10_of_the_prefactor_of_exp(−ΔH/RT)_per_s": 18.0}}, "400 °C": {"log10_of_the_rate_per_s": {"ωB97M-V": -33.8, "PBE0-D3(BJ)": -35.5, "r²SCAN-D4": -38.5, "ωB97M(2)": -36.1, "CCSD(T)": -35.6}, "spread_across_methods_in_powers_of_ten": 4.7, "in_ωB97M-V": {"set_by": "the products' parting", "ΔH_kJ_per_mol": 667, "log10_of_the_prefactor_of_exp(−ΔH/RT)_per_s": 18.0}}}, "species": [{"species": "WOF4", "name": "tetrafluorooxotungsten", "formula": "F4OW", "spin": "singlet", "starts_relaxed": {"by the learned potential": 16, "by DFT, until clearly higher": 3}, "in_PBE0-D3(BJ)": {"bonds_to_the_centre": [{"ligand": "O", "count": 1, "distances_Å": {"W–O": 1.666}, "bond_order": 1.96, "relaxed_force_constant_N_per_m": 1038, "ligand's_intrinsic_charge_e": -0.49}, {"ligand": "F", "count": 4, "distances_Å": {"W–F": 1.843}, "bond_order": 0.77, "relaxed_force_constant_N_per_m": 486, "ligand's_intrinsic_charge_e": -0.45}], "angles_degrees": {"F–W–F": [86, 149], "F–W–O": [105]}, "centre's_charge_e": {"intrinsic": 2.3, "Bader": 3.28}, "dipole_moment_D": 0.4, "highest_filled_level_eV": -11.69, "orbital_gap_eV": 7.7, "zero_point_energy_kJ_per_mol": 34.0, "entropy_at_298_K_J_per_mol_K": 340, "strongest_harmonic_infrared_bands_[cm⁻¹,km/mol]": [[239, 43], [302, 13], [705, 451], [744, 46], [1106, 109]], "atoms_Å": "W 0.000 0.000 0.000; O -1.034 -1.286 0.222; F -0.773 1.410 0.900; F 1.381 -0.655 -1.030; F -0.579 0.834 -1.538; F 1.187 -0.078 1.408"}}, {"species": "WF4", "name": "tungsten tetrafluoride", "formula": "F4W", "spin": "singlet", "spins_tried": ["singlet", "triplet"], "electronic_energies_of_other_low_spins_over_this_one_kJ_per_mol": {"triplet": {"ωB97M-V": 52.8, "PBE0-D3(BJ)": 37.0, "r²SCAN-D4": 46.2, "ωB97M(2)": 64.7}}, "starts_relaxed": {"by the learned potential": 34, "by DFT, until clearly higher": 10}, "in_PBE0-D3(BJ)": {"bonds_to_the_centre": [{"ligand": "F", "count": 4, "distances_Å": {"W–F": 1.821}, "bond_order": 0.88, "relaxed_force_constant_N_per_m": 532, "ligand's_intrinsic_charge_e": -0.42}], "angles_degrees": {"F–W–F": [92, 159]}, "centre's_charge_e": {"intrinsic": 1.69, "Bader": 2.49}, "dipole_moment_D": 0.0, "highest_filled_level_eV": -7.31, "orbital_gap_eV": 3.95, "zero_point_energy_kJ_per_mol": 23.1, "entropy_at_298_K_J_per_mol_K": 331, "strongest_harmonic_infrared_bands_[cm⁻¹,km/mol]": [[167, 3], [192, 33], [700, 15], [724, 439]], "atoms_Å": "W 0.000 0.000 0.000; F 0.075 -1.737 -0.541; F 0.448 1.759 0.153; F 0.791 -0.401 1.591; F -1.314 0.378 -1.203"}}, {"species": "O", "name": "oxygen atom", "formula": "O", "smiles": "[O]", "spin": "triplet", "⟨S²⟩_in_ωB97M-V": 2.004}], "run_times": ["search over shapes, conformers and spins, with the learned potential OrbMol-v2, 2 runs (5 to 6 atoms): 21 to 29 s each on 4 vCPUs (AMD EPYC).", "PBE0-D3(BJ) relaxations and vibrations, in the DFT code, 3 runs (1 to 6 atoms): 5 to 1,306 s each on 4 vCPUs (AMD EPYC, Intel Xeon).", "single points in four functionals, with PBE0's charges and bond orders, in the DFT code, 4 runs (1 to 6 atoms): 4 to 210 s each on 4 vCPUs (AMD EPYC).", "PBE0 single points without and with spin–orbit coupling, in the DFT code, 3 runs (1 to 6 atoms): 5 to 35 s each on 4 vCPUs (AMD EPYC).", "CCSD(T) in a triple-zeta basis, and MP2 in a quadruple-zeta one, in the DFT code (6 atoms): 30 s on 16 vCPUs (AMD EPYC).", "CCSD(T) in a triple-zeta basis, and MP2 in a quadruple-zeta one, in the DFT code (5 atoms): 43 s on 8 vCPUs (AMD EPYC).", "CCSD(T) in a triple-zeta basis, and MP2 in a quadruple-zeta one, in the DFT code (1 atoms): 4 s on 4 vCPUs (AMD EPYC).", "PBE0-D3(BJ) single points of the two unrelaxed fragments, in the DFT code (5 atoms): 62 s on 4 vCPUs (AMD EPYC)."]}